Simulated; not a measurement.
{"formula": "Ag2HgGeTe2S2", "space_group": "C2", "property": "point defect", "of": {"defect": "S vacancy"}, "method": {"name": "r²SCAN+rVV10 supercell at one k-point, searched from several starting structures in PBEsol, corrected for its size, and set against HSE06's band edges", "program": "VASP 6.6.1, with our DFT code for the band edges and the permittivity, and pydefect 0.10.1 for the correction", "known_error": "Seven anion vacancies' levels were 0.6 eV from measured ones on average; formation energies were 0.5 eV off for Schottky and Frenkel pairs, nearly all in halides, and a like calculation of neutral oxygen vacancies was 0.8 eV off."}, "notes": ["Charges from +2 to 0 were calculated, in a supercell of 48 atoms whose images lie 11.2 Å apart. There, at one mean-value k-point, away from Γ, VASP relaxed seven defect structures with PBEsol, and then, with r²SCAN+rVV10, the best at each charge that the defect held. A relaxation stops, often at its first step in the second functional, once it is predicted to gain under 4 meV more in the first or 8 meV in the second, and that gain is counted. One that runs out of steps may have up to 50 meV left. The size correction (after Kumagai and Oba) uses a static permittivity of 12.4 to 16.5 by axis, from our DFT code's perturbation theory with r²SCAN. That functional gives this crystal a direct gap of only 0.45 eV, so the permittivity is a rough one, from a coarse k-mesh that avoids the points of high symmetry.", "Only the nearest neighbours are listed, so longer bonds may be left out.", "The remaining notes are on the crystal's structure and ground state.", "r²SCAN+rVV10 puts Cu's and Ag's filled d levels too high, so such a compound's gap is typically 0.6 to 1.1 eV too narrow, and can close.", "With spin–orbit coupling a gap in r²SCAN+rVV10 is usually too narrow, so it needn't be nearer the real one than the gap without."], "caution": "Some of these results are doubtful; see the notes after them.", "values": {"host_band_gap_eV": 0.86, "stable_charges": [0], "further_charges_may_be_stable": true, "transition_levels": [], "formation_energy_with_fermi_level_at_valence_band_top_eV": {"0": 0.86}, "formation_energy_with_fermi_level_in_mid_gap_eV": 0.86, "growth_for_these_energies": {"favours_the_defect": "most", "chemical_potentials_from_elements_at_0_K_eV": {"S": -0.6}, "in_equilibrium_with": ["the phases into which the crystal would decompose, in its place", "elemental Ge", "solid GeS₂ from the Materials Project"]}, "opposite_growth": {"chemical_potentials_from_elements_at_0_K_eV": {"S": -0.32}, "in_equilibrium_with": ["the phases into which the crystal would decompose, in its place", "elemental Te", "solid Ag₂Te from the Materials Project", "solid GeS₂ from the Materials Project", "solid Ag₂GeS₃ from our own calculations"], "adds_to_formation_energy_eV": 0.28}}, "structure": {"cell": {"a": 13.286, "b": 5.929, "c": 5.912, "beta": 114.69}, "sites": [["Ag", "4c", 0.245, 0, 0.3191], ["Hg", "2a", 0, 0.4226, 0], ["Ge", "2b", 0, 0.9197, 0.5], ["Te", "4c", 0.139, 0.1829, 0.8427], ["S", "4c", 0.1063, 0.7268, 0.3582]], "relaxed_in": "r²SCAN+rVV10", "starting_structure": "a calculated one from the Open Quantum Materials Database"}, "ground_state": {"method": "r²SCAN+rVV10", "program": "our DFT code", "energy_above_hull_meV_per_atom": 47, "magnetic_order": "none"}, "notes_on_the_results": {"notes": ["Aligned by the mean electrostatic potential, HSE06's valence-band top lies 0.31 eV below r²SCAN+rVV10's, and its conduction-band bottom 0.15 eV above r²SCAN+rVV10's, whose gap is 0.40 eV with the supercell's settings. These values leave out spin–orbit coupling, which narrows the ground state's gap by 0.11 eV. Unless it is said below, a deep level stays put while those edges move, so its depth changes by that edge's shift.", "The defect seems to be neutral at every Fermi level, with no level in the gap. It isn't known whether the defect can turn positive.", "At a charge of 0, its nearest Ge (at first 2.24 Å away) moves about 0.5 Å inwards, its 2 nearest Ag (at first 2.49 to 2.53 Å away) move by 0.6 to 0.8 Å inwards, and its nearest Hg (at first 2.69 Å away) moves about 0.45 Å outwards.", "At a charge of +2 it or the atoms near it can rearrange, but the best such structure that was found seems to miss being stable by 0.55 eV (which isn't settled) where it comes nearest: one Ag atom nearby moves 1.0 Å away from the site, and then has 1 S at 2.40 Å and 2 Te at 2.65 to 2.77 Å, while one other Ag atom moves 0.7 Å away from the site.", "These energies put the crystal 47 meV per atom above its competing phases of other formulas, so it is taken as level with them, which narrows the chemical potentials' range or fixes them.", "No run was made at a negative charge, since the search stops where PBEsol shows no level of the defect's own for more electrons, so such a state isn't ruled out.", "This method gives each carrier all of its band edge's move from r²SCAN to HSE06, or none of it, though a carrier may really take a part. Carriers in a wide orbital are given all of it, which raises the calculated state by 0.6 eV at a charge of +2 and 0.3 eV at +1, and may be too much. So the energy at a charge of +2 or +1 turns on that, and isn't settled.", "These numbers aren't settled, and are only for information. With the Fermi level at the valence-band top, the formation energy came out at 1.41 eV at a charge of +2 and 1.22 eV at +1."]}, "run_times": {"this_property": ["Our DFT code, r²SCAN single point, 2 runs (8 atoms): 6 s (48 k-points) and 11 s (200 k-points) on 4 vCPUs.", "Our DFT code, r²SCAN single point with band energies, 4 runs (8 atoms): from 11 s (120 k-points, bands at 10 k-points) to 35 s (120 k-points, bands at 179 k-points) on 4 vCPUs (Intel Xeon), summing to 83 s.", "Our DFT code, HSE06 single point with band energies (8 atoms, 75 k-points, bands at 3 k-points): 81 s on 16 vCPUs (AMD EPYC).", "Our DFT code, HSE06 single point (8 atoms, 75 k-points): 70 s on 16 vCPUs (AMD EPYC).", "Our DFT code, r²SCAN DFPT permittivity and Born charges with their ground state (8 atoms, 42 k-points): 4.3 min on 4 vCPUs (Intel Xeon 6975P-C).", "Our DFT code, r²SCAN DFPT Γ-point phonons with their ground state (8 atoms, 42 k-points): 33 min on 4 vCPUs (Intel Xeon 6975P-C).", "pydefect, finite-size charge corrections, 6 runs: 2 to 3 s each on 4 vCPUs (AMD EPYC), summing to 15 s.", "Its runs, timed or not, include those on the perfect crystal, and any on an element, but not those behind its hull of competing phases."]}}